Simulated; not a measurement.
{"formula": "RbCaBiBr6", "space_group": "P312", "property": "refractive index and optical absorption", "method": {"name": "r²SCAN with spin–orbit coupling, by independent particles, with the shift that would give HSE06's gap without the coupling, and without excitons, local fields or phonons", "program": "dft", "known_error": "In our tests it missed 15 measured gaps of compounds of Tl, Pb or Bi by 0.4 eV on average, mostly too low, and eight refractive indices were 4% too high."}, "notes": ["Each transition is smeared by 0.1 eV, which limits how well an onset is placed.", "The remaining notes are on the crystal's structure and ground state.", "Without spin–orbit coupling, the gap in r²SCAN+rVV10 of a compound of Pb, Bi or Po can be far wider than the real one, as it is in PbTe and Bi₂Te₃.", "With spin–orbit coupling a gap in r²SCAN+rVV10 is usually too narrow, so it needn't be nearer the real one than the gap without."], "structure": {"cell": {"a": 7.457, "c": 7.11}, "sites": [["Rb", "1a", 0, 0, 0], ["Ca", "1d", "1/3", "2/3", 0.5], ["Bi", "1f", "2/3", "1/3", 0.5], ["Br", "6l", 0.3758, 0.0017, 0.7344]], "relaxed_in": "r²SCAN+rVV10", "starting_structure": "a calculated one from the Alexandria database"}, "values": {"refractive_index_at_long_wavelengths": 1.93, "electronic_permittivity": 3.72, "refractive_index_at_589_nm": 2.04, "refractive_index_at_589_nm_by_polarisation": {"across c": 2.04, "along c": 2.02}, "birefringence_at_long_wavelengths": 0.018, "birefringence_at_589_nm": 0.026, "abbe_number": 10, "onset_of_direct_absorption_at_1_per_μm_eV": 3.23, "onset_above_band_gap_eV": 0.01, "onset_of_direct_absorption_at_10_per_μm_eV": 3.36, "direct_absorption_at_589_nm_per_μm": 0, "efficiency_of_an_ideal_solar_cell_0.5_μm_thick_by_direct_absorption_percent": 2.6}, "ground_state": {"method": "r²SCAN+rVV10", "program": "dft", "energy_above_hull_meV_per_atom": 17, "magnetic_order": "none"}, "notes_on_the_results": {"notes": ["Every transition is moved up by 0.46 eV, which without the coupling would make the least direct gap 4.35 eV, as in HSE06. The coupling narrows r²SCAN's least direct gap by 1.12 eV, to 2.77 eV, which the shift makes 3.23 eV. It narrows r²SCAN's band gap by 1.13 eV, and the same change turns the 4.35 eV in HSE06 into 3.22 eV.", "All polarisations reach 1 per μm together, at 3.23 eV.", "Up to 10 eV, the mean ε₂, smoothed by 0.1 eV, has 6 peaks, of which the lowest in energy and the most prominent are 4.0 at 3.5 eV, 2.9 at 4.5 eV, 3.5 at 5.3 eV and 4.0 at 6.2 eV.", "Without the coupling, by the same functional and shift, absorption would reach 1 per μm at 4.35 eV, which is at its band gap of 4.35 eV; the spread between polarisations would be 0.10 eV; the index at 589 nm would be 1.96; the Abbe number would be 17.1; a film's efficiency would be 0.0%."]}, "run_times": {"this_property": ["r²SCAN single point, 2 runs (9 atoms): 8 s (36 k-points) and 17 s (150 k-points) on 4 vCPUs (Intel Xeon).", "r²SCAN single point with band energies, 3 runs (9 atoms, 36 k-points): from 13 s (bands at 19 k-points) to 18 s (bands at 35 k-points) on 4 vCPUs (AMD EPYC), summing to 44 s.", "HSE06 single point with band energies (9 atoms, 3×3×3 k-mesh, bands at 5 k-points): 21 s on 16 vCPUs (AMD EPYC).", "r²SCAN+SOC single point with band energies (9 atoms, 36 k-points, with a search for the band edges over many further k-points): 13 s on 16 vCPUs (AMD EPYC).", "r²SCAN+SOC single point with independent-particle optics (9 atoms, 4×4×4 k-mesh, 16×16×16 k-mesh for the optics, 202 bands): 8.0 min on 16 vCPUs (AMD EPYC).", "r²SCAN single point with independent-particle optics (9 atoms, 4×4×4 k-mesh, 16×16×16 k-mesh for the optics, 101 bands): 81 s on 16 vCPUs (AMD EPYC).", "r²SCAN single point with independent-particle optics (9 atoms, 4×4×4 k-mesh, 101 bands, k·p interpolation between the k-points): 39 s on 4 vCPUs (AMD EPYC).", "Together these used 2.8 vCPU-hours."]}}